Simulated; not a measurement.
{"formula": "CaNi2Si", "space_group": "P6_3/mmc", "property": "surface energy and work function", "of": {"face": "(0 0 0 1)", "terminations": ["Ca, with Ni at 2.09 Å beneath it as cut", "Ni, with Si at 0.38 Å beneath it as cut"]}, "method": {"name": "r²SCAN on a slab", "program": "dft", "known_error": "In our r²SCAN tests, work functions were 0.2 eV too low on average and up to 0.7 (37 faces of 16 crystals), and five elements' mean surface energies within 21% of measurement; compounds' are untested."}, "notes": ["The slab has no spin, so any moment that Ni would take up at the face is left out.", "The surface stress is rough: in our test on one face of a metal, it went from 0.8 to 1.9 N/m with the mesh and the thickness.", "The cut breaks 29.5 Ca–Ni (2.84 to 3.09 Å) and 22.1 Ca–Si (3.36 Å) bonds per nm², for the two new faces together.", "The slab's two sides differ, so its energy and stress are their means, and any pair of numbers is in the order of the terminations.", "The slab is bare and stoichiometric. A learned potential (PET-OMat) chose its cut and starting positions, from which r²SCAN relaxed it, with its middle held. A reconstruction may have been missed, and no other thickness was tried."], "structure": {"cell": {"a": 3.958, "c": 9.859}, "sites": [["Ca", "2c", "1/3", "2/3", 0.25], ["Ni", "4f", "1/3", "2/3", 0.5385], ["Si", "2a", 0, 0, 0]], "relaxed_in": "r²SCAN", "starting_structure": "a measured one from the Crystallography Open Database", "slab": {"atoms": 16, "thickness_A": 19.7, "surface_cell": {"a": 3.96, "b": 3.96, "gamma": 120.0}}}, "values": {"mean_surface_energy_J_per_m2": 1.2, "work_function_eV": [3.33, 4.97], "mean_tensile_surface_stress_averaged_over_directions_N_per_m": 0.5, "outer_atoms_move_out_from_slab_middle_A": [{"Ca": -0.19}, {"Ni": -0.07}]}, "ground_state": {"method": "r²SCAN", "program": "dft", "energy_above_hull_meV_per_atom": 0, "magnetic_order": "none"}, "notes_on_the_results": {"notes": ["Another cut of this face gives 1.24 J/m²."]}, "run_times": {"this_property": ["The learned potential PET-OMat, first guess at the structure, which DFT may not use (8 atoms): 10 s on 4 vCPUs (AMD EPYC).", "The learned potential PET-OMat, screening and relaxations of candidate slabs, 3 runs (at most 112 atoms): from 38 s (1 face) to 3.4 min (14 faces) on 16 vCPUs, summing to 4.8 min.", "r²SCAN relaxation in a fixed cell, 7 runs (cell with vacuum): from 19 s (16 atoms, 100 k-points, 4 steps) to 2.6 min (32 atoms, 40 k-points, 4 steps) on 16 vCPUs (AMD EPYC), summing to 10 min.", "r²SCAN single point, 10 runs: from 18 s (16 atoms, 196 k-points, cell with vacuum) to 2.4 min (32 atoms, 84 k-points, cell with vacuum) on 16 vCPUs (AMD EPYC), summing to 12 min.", "r²SCAN single point, 3 runs (8 atoms): from 18 s (1,372 k-points) to 2.1 min (1,764 k-points) on 4 vCPUs (AMD EPYC), summing to 3.7 min.", "Together these used 7.4 vCPU-hours.", "These runs were for 7 cuts of its faces together."]}}